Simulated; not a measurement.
{"formula": "HfZrO4", "space_group": "P-1", "property": "point defect", "of": {"defect": "interstitial Zr"}, "method": {"name": "r²SCAN supercell at one k-point, searched from several starting structures in PBEsol, relaxed in VASP, given its energies by single points in our DFT code, corrected for its size, and set against HSE06's band edges, with VASP's changes of energy in a larger supercell of 144 atoms", "program": "VASP 6.6.1 for the supercells' structures, with our DFT code for their energies, our DFT code for the band edges and the permittivity, and pydefect 0.10.1 for the correction", "known_error": "This sort of defect wasn't checked systematically, but donors' levels deeper than 0.1 eV were 0.4 eV from measured ones on average, and anion vacancies' 0.6 eV; formation energies were 0.5 eV off for Schottky and Frenkel pairs, nearly all in halides, and a like calculation of neutral oxygen vacancies was 0.8 eV off; those tests had no larger supercell. All those tests but the oxygen vacancies' had VASP's energies for the supercells, and not our DFT code's. The cells weren't relaxed again in our DFT code, which would usually change the energies only slightly. A capture's relaxation and emission peak are more sensitive to that."}, "notes": ["Charges from +4 to 0 were calculated, in a supercell of 72 atoms whose images lie 9.5 Å apart. There, at one mean-value k-point, away from Γ, VASP relaxed 43 defect structures with PBEsol, and then, with r²SCAN, the best at each charge that the defect held. A relaxation stops, often at its first step in the second functional, once it is predicted to gain under 4 meV more in the first or 8 meV in the second, and that gain is counted. One that runs out of steps may have up to 50 meV left. The size correction (after Kumagai and Oba) uses a static permittivity of 16 to 21 by axis.", "The remaining notes are on the crystal's structure and ground state.", "The gap in r²SCAN is typically 20 to 30% too narrow, by our tests."], "caution": "Some of these results are doubtful; see the notes after them.", "values": {"host_band_gap_eV": 5.38, "stable_charges": [4, 3, 2, 1, 0], "further_charges_may_be_stable": true, "transition_levels": [{"charges": "+4/+3", "above_valence_band_eV": 2.84, "below_conduction_band_eV": 2.54}, {"charges": "+3/+2", "above_valence_band_eV": 3.55, "below_conduction_band_eV": 1.83}, {"charges": "+2/+1", "above_valence_band_eV": 3.91, "below_conduction_band_eV": 1.46}, {"charges": "+1/0", "above_valence_band_eV": 4.58, "below_conduction_band_eV": 0.79}], "formation_energy_with_fermi_level_at_valence_band_top_eV": {"+4": -10.01, "+3": -7.17, "+2": -3.63, "+1": 0.29, "0": 4.87}, "formation_energy_with_fermi_level_in_mid_gap_eV": 0.75, "growth_for_these_energies": {"favours_the_defect": "most", "chemical_potentials_from_elements_at_0_K_eV": {"Zr": -0.4}, "in_equilibrium_with": ["solid HfO₂ from the Materials Project", "solid ZrO (structure by analogy)"]}, "opposite_growth": {"chemical_potentials_from_elements_at_0_K_eV": {"Zr": -9.03}, "in_equilibrium_with": ["O₂ gas at 1000 K and 1 bar", "solid HfO₂ from the Materials Project"], "adds_to_formation_energy_eV": 8.63}, "unpaired_electrons": {"+4": 0, "+3": 1, "+2": 0, "+1": 1, "0": 0}, "capture_of_a_carrier": {"charge_before": 3, "captures": "hole", "zero_phonon_line_eV": 2.84, "relaxation_energy_eV": 0.9, "mean_phonon_energy_meV": null, "huang_rhys_factor": null, "classical_barrier_to_nonradiative_capture_eV": null, "emission_peak_if_radiative_eV": 1.94, "emission_width_at_300_K_eV": 0.62}}, "structure": {"cell": {"a": 5.134, "b": 5.204, "c": 5.313, "alpha": 89.89, "beta": 80.57, "gamma": 89.85}, "sites": [["Hf", "2i", 0.223, 0.4588, 0.2084], ["Zr", "2i", 0.2246, 0.0427, 0.7095], ["O", "2i", 0.0505, 0.7553, 0.9783], ["O", "2i", 0.052, 0.7404, 0.4781], ["O", "2i", 0.429, 0.1673, 0.3436], ["O", "2i", 0.4319, 0.3343, 0.8448]], "relaxed_in": "r²SCAN", "starting_structure": "an ordered model of a disordered alloy, made by putting other elements into a structure from the Materials Project or the Crystallography Open Database and relaxing it with the learned potential PET-OMat"}, "ground_state": {"method": "r²SCAN", "program": "our DFT code", "energy_above_hull_meV_per_atom": 0, "magnetic_order": "none"}, "notes_on_the_results": {"notes": ["Aligned by the mean electrostatic potential, HSE06's valence-band top lies 0.69 eV below r²SCAN's, and its conduction-band bottom 0.40 eV above r²SCAN's, whose gap is 4.29 eV with the supercell's settings. These values leave out spin–orbit coupling, which hardly changes the ground state's gap. Unless it is said below, a deep level stays put while those edges move, so its depth changes by that edge's shift.", "The formation energies and levels are from single points in our DFT code with r²SCAN, at the same k-point, on the structures that VASP relaxed: the perfect cell's and the defect's at charges of +4, +3, +2, +1 and 0. The elements' energies are our DFT code's too, as the chemical potentials are. The structures, the spins, the orbitals that decide which states count, the changes in the larger supercell and the relaxation that follows a capture are VASP's. So are r²SCAN's own gap and band edges above, and the energy by which the perfect crystal traps a carrier, which therefore compares only roughly with the energies here.", "With r²SCAN, VASP also relaxed the states that are stable or nearly so in a larger supercell, of 144 atoms whose images lie 12.4 Å apart, and corrected them likewise. That changed their energies by −0.08 eV at +4, −0.11 eV at +3, 0.00 eV at +2, −0.04 eV at +1 and −0.04 eV at 0. The results include those changes, while the structures, the relaxation that follows a capture and any other state's energy are the first cell's. Counting from the valence-band top, the first cell alone gave (+4/+3) at 2.86 eV; (+3/+2) at 3.44 eV; (+2/+1) at 3.95 eV; (+1/0) at 4.58 eV. A still larger cell might move (+3/+2) by up to as much again, either way.", "At a charge of +4, it has 5 O at 1.98 to 2.16 Å. At a charge of +3, with one unpaired electron and 82% of the atoms' spin on two Zr, it has 7 O at 2.04 to 2.47 Å. At a charge of +2, it has 7 O at 2.12 to 2.52 Å and 1 Zr at 2.54 Å. At a charge of +1, with one unpaired electron and 74% of the atoms' spin on two Zr, it has 7 O at 2.14 to 2.50 Å and 1 Zr at 2.55 Å. At a charge of 0, it has 6 O at 2.15 to 2.47 Å and 2 Hf at 2.58 Å.", "From its element at 0 K, whatever else that would form, it costs 0.39 eV less.", "At a charge of +3 the defect can capture a hole from the valence-band top, which frees 2.84 eV. The atoms then rearrange, by 36.9 amu^½ Å in mass-weighted distance, and give 0.90 eV to phonons, so the emission peaks at 1.94 eV. Of that relaxation, 0.35 eV is the correction for the cell's size, mostly for the ions' polarisation beyond it. The motion and its forces are only those within the cell. An atom moves by 1.5 Å or more, so that distance is too long if a like site lies nearer. By the forces that set off that motion, the phonons' mean energy is 67 meV, and so the Huang–Rhys factor is 14. That makes the band 0.58 eV wide at half its height in the cold, and 0.62 eV at 300 K. The two states' parabolas cross 1.0 eV up, which is the classical barrier to capture without light. Any error in HSE06's gap passes into these energies. One pair of parabolas doesn't describe so long a move, so the phonons' energy, the Huang–Rhys factor and the barrier can't be trusted. The hole is taken from its band's edge, though by this method it first traps itself in this crystal, by 0.35 eV, which would lower the zero-phonon line by as much. In our tests in GaN, this method's emission peaks were 0.15 to 0.9 eV too low.", "Where Zr has a partly filled d or f shell, its levels are less sure, since r²SCAN misplaces such a shell. No run was made at a negative charge, since the search stops where PBEsol shows no level of the defect's own for more electrons, so such a state isn't ruled out.", "O₂ is taken as no richer than at 1000 K and 1 bar, and all else is at 0 K. With the Fermi level less than 2.50 eV above the valence-band top its energy is below zero, so it would form until it had pushed the Fermi level back.", "The size correction reaches 2.8 eV in the first supercell, so the energy at a charge of +4 and +3 is less sure. Each charge's spin was chosen in PBEsol, at a k-point that splits degenerate levels, so a higher one may be the true one. Only its likeliest places were calculated, so a lower one may have been missed. Only the nearest neighbours are listed, so longer bonds may be left out. HSE06 often makes so wide a gap too narrow, by a few tenths of an eV or, in the widest, by over 2 eV, so levels may lie further from one edge or both than is given, and one just inside the true gap may be missed. The edges' error also passes into the formation energies of charged states, and of those with a shallow or localised carrier."]}, "run_times": {"this_property": ["Our DFT code, r²SCAN single point, 7 runs: from 6 s (12 atoms, 72 k-points) to 1.9 min (73 atoms, 1 k-point, spin-polarised, charged cell) on 4 vCPUs, summing to 8.1 min.", "Our DFT code, HSE06 single point with band energies (12 atoms, 48 k-points, bands at 5 k-points): 41 s on 16 vCPUs (AMD EPYC).", "Our DFT code, r²SCAN single point with band energies (12 atoms, 160 k-points, bands at 4 k-points): 9 s on 4 vCPUs (AMD EPYC).", "Our DFT code, r²SCAN DFPT Γ-point phonons, permittivity and Born charges with their ground state (12 atoms, 72 k-points, further k-points of its own for the field's response): 25 s on 16 vCPUs (AMD EPYC).", "pydefect, finite-size charge corrections, 41 runs: 2 to 3 s each on 4 vCPUs, summing to 83 s.", "Its runs, timed or not, include those on the perfect crystal, and any on an element, but not those behind its hull of competing phases."]}}